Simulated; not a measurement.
{"property": "binding energies and charge levels of a defect pair", "host": "diamond", "formula": "C", "space_group": "Fd-3m", "defect": "Al on a site of C next to P on a site of C", "symbol": "Al_C–P_C", "method": "The defects' values and the gaps are calculated by DFT, and not measured. The main ones are the hybrid HSE06's, with r²SCAN's beside them where those were obtained. The program is the DFT code, a plane-wave PAW code, at 420 eV, with one mean-value k-point in each supercell. In every functional the cell is held at r²SCAN's lattice, and the host's sites and the distances between them are r²SCAN's. At each charge r²SCAN relaxed many starts in the small cell (sites, bonds made or broken, spins and random moves), and the best of those in the main cell. HSE06 then relaxed the best few at the charges that might be stable, with further starts where a carrier might settle on one atom. In the main cell the lowest states' energies add r²SCAN's change from that k-point to a 2×2×2 mesh. Charged cells have Kumagai and Oba's correction (Phys. Rev. B 89, 195205), by our own code, with the static permittivity. Band edges are the perfect crystal's in the same functional, a hybrid's from a coarse mesh plus r²SCAN's change to a fine one, and they aren't shifted to the measured gap. As a check of the size, r²SCAN's lowest structures were relaxed again in the large cell. There is no spin–orbit coupling, dispersion term or vibrational energy. Each run's spin is collinear and fixed. Open shells with no net spin were tried only on dangling bonds in a covalent crystal, or where some moments had turned over by themselves. Holes on separate anions were mostly tried only with parallel spins, so their net spin is undecided.", "known_error": "Against 60 measured levels of pairs, most of them in Si and none a deep one in an oxide, this method's HSE06 missed by 0.09 eV on average and by at most 0.42, so close levels or spins may be in the wrong order, and 14 of the 60 came out metastable or at or beyond a band's edge. Against 18 measured binding energies HSE06 missed by 0.21 eV on average and by at most 0.74, nearly always binding too strongly. Other functionals' values weren't checked against measurements. Levels in wide-gap oxides and nitrides are probably less sure, since they move with the share of exact exchange. The large cell moved about 95% of r²SCAN's levels and bindings by 0.09 eV or less, though it tends to move a layered host's further. Searching 61 defects again, with three times the random moves, found a lower state in HSE06 for 5 of them, by 0.2 to 0.5 eV, and at 7 of 183 stable charges.", "definitions": "The two parts are nearest neighbours of their kinds of site, and an interstitial lies beside its partner or on an atom beside it. A binding energy is the separate parts' energy less the pair's, so it's positive where they attract. At a fixed charge the parts share it in the cheapest way that their counted states allow, which may leave a hole (h⁺) or an electron (e⁻) to the crystal. At a given Fermi level each has its own stable charge, and electrons come and go at that level. A neutral defect is the lowest of its neutral state and its charged ones with their carriers given to the crystal, at the band's edge or self-trapped. Each charge has the lowest sites, shape and spin that were found for it, so a level may join states on unlike sites. Levels are thermodynamic. Stable charges, structures and unlabelled values are HSE06's. A level at or just beyond an edge is of a localised state, and may lie inside the real gap, above all where HSE06's is too narrow. Another functional's values are for the same charges, from its own valence band, and may lie outside its own gap. They're left out where no such state was obtained in it, or its lowest isn't counted. A state isn't counted if a carrier has over 30% of its weight spread on the far half of the atoms, so shallow, hydrogen-like levels are missing, and such a donor or acceptor shows as charged across the gap. Nor is one in which the host breaks down at an extreme charge, by joining its anions with more holes than the parts bring or by further atoms leaving their sites, though most that have a milder charge's shape do count, as do most pairs with v_O at +2. Such states weren't searched in full. A state's energy is its cell's less the perfect cell's, with its electrons exchanged at the valence band's top and no reservoir for its atoms. Its nearest atoms are in Å from its middle. An atom's moment is the spin in its share of the cell, which can be a neighbour's dangling bond's. A small v is a vacancy.", "notes_with_values_in_HSE06_unless_they_name_another_method": [], "band_gap_eV": {"HSE06": 5.3, "r2SCAN": 4.36}, "binding_energies": {"at_fixed_charge": [{"reaction": "Al_C(+1) + P_C(+1) → Al_C–P_C(+2)", "binding_eV": {"HSE06": -0.77, "r2SCAN": -0.94, "r2SCAN_in_the_large_cell": -1.02}}, {"reaction": "Al_C(0) + P_C(+1) → Al_C–P_C(+1)", "binding_eV": {"HSE06": -0.83, "r2SCAN": -0.87, "r2SCAN_in_the_large_cell": -0.86}}, {"reaction": "Al_C(-1) + P_C(+1) → Al_C–P_C(0)", "binding_eV": {"HSE06": -0.6, "r2SCAN": -0.65, "r2SCAN_in_the_large_cell": -0.59}}, {"reaction": "Al_C(-1) + P_C(0) + e⁻ → Al_C–P_C(-2)", "binding_eV": {"HSE06": -1.05}}], "by_fermi_level_in_HSE06": [{"fermi_level": "the valence band's top", "reaction": "Al_C(+1) + P_C(+1) → Al_C–P_C(+2)", "binding_eV": {"HSE06": -0.77}}, {"fermi_level": "mid-gap", "reaction": "Al_C(-1) + P_C(+1) → Al_C–P_C(0)", "binding_eV": {"HSE06": -0.6}}, {"fermi_level": "the conduction band's bottom", "reaction": "Al_C(-1) + P_C(0) + e⁻ → Al_C–P_C(-2)", "binding_eV": {"HSE06": -1.05}}], "between_neutral_defects_in_HSE06": {"binding_eV": {"HSE06": 3.34}, "with_their_carriers_in_the_crystal": []}, "further_apart_in_r2SCAN": {"charge": 0, "about": "Some pairings beyond nearest neighbours, on the nearest pair's kinds of site, each relaxed once at its spin, with no search. A negative energy means that it's bound more strongly.", "pairings": [{"sites_apart_Å": 2.52, "energy_above_the_nearest_pair_eV": {"r2SCAN": -1.9}}, {"sites_apart_Å": 2.95, "energy_above_the_nearest_pair_eV": {"r2SCAN": -1.59}}, {"sites_apart_Å": 3.56, "energy_above_the_nearest_pair_eV": {"r2SCAN": -1.36}}]}}, "stable_charges_in_HSE06": [2, 1, 0, -2], "charge_transition_levels": [{"transition": "(+2/+1)", "above_valence_band_eV": {"HSE06": 0.15, "r2SCAN": -0.19, "r2SCAN_in_the_large_cell": -0.22}, "below_conduction_band_in_HSE06_eV": 5.15}, {"transition": "(+1/0)", "above_valence_band_eV": {"HSE06": 0.64, "r2SCAN": 0.35, "r2SCAN_in_the_large_cell": 0.33}, "below_conduction_band_in_HSE06_eV": 4.66}, {"transition": "(0/-2)", "above_valence_band_eV": {"HSE06": 5.29, "r2SCAN": 4.64, "r2SCAN_in_the_large_cell": 4.63}, "below_conduction_band_in_HSE06_eV": 0.02}], "levels_of_metastable_charges_between": [{"transition": "(-1/-2)", "above_valence_band_eV": {"HSE06": 4.44, "r2SCAN": 3.9}, "below_conduction_band_in_HSE06_eV": 0.86}], "parts_alone": {"Al_C": {"stable_charges_in_HSE06": [1, 0, -1], "charge_transition_levels": [{"transition": "(+1/0)", "above_valence_band_eV": {"HSE06": 0.09, "r2SCAN": -0.12, "r2SCAN_in_the_large_cell": -0.05}, "below_conduction_band_in_HSE06_eV": 5.22}, {"transition": "(0/-1)", "above_valence_band_eV": {"HSE06": 0.88, "r2SCAN": 0.57, "r2SCAN_in_the_large_cell": 0.6}, "below_conduction_band_in_HSE06_eV": 4.43}]}, "P_C": {"stable_charges_in_HSE06": [1, 0], "charge_transition_levels": [{"transition": "(+1/0)", "above_valence_band_eV": {"HSE06": 4.82, "r2SCAN": 4.09, "r2SCAN_in_the_large_cell": 4.04}, "below_conduction_band_in_HSE06_eV": 0.49}]}}, "states": [{"method": "HSE06, with r²SCAN's change to the finer mesh in its energy", "charge": 2, "stable_for_fermi_levels_eV": [0.0, 0.15], "net_spin_μB": 0, "structure": "One Al lies 0.94 Å from a 4-fold site of C, with 9 C at 1.78 to 2.21 Å and 1 P at 2.21 Å. One P lies on a 4-fold site of C, with 3 C at 1.75 Å and 1 Al at 2.21 Å. Those two atoms are 2.21 Å apart.", "energy_eV": {"HSE06": -781.031}, "of_which_Kumagai_Oba_correction_eV": 1.44, "nearest_atoms": ["Al 0.64 -0.64 0.64", "P -0.64 0.64 -0.64", "C -1.72 1.72 0.21", "C 0.21 1.72 -1.72", "C -1.72 -0.21 -1.72", "C 1.03 -1.03 -1.05", "C -1.05 -1.03 1.03", "C 1.03 1.05 1.03", "C 1.92 -0.04 1.92", "C 0.04 -1.92 1.92", "C 1.92 -1.92 0.04"]}, {"method": "HSE06, with r²SCAN's change to the finer mesh in its energy", "charge": 1, "stable_for_fermi_levels_eV": [0.15, 0.64], "net_spin_μB": 1, "structure": "One Al lies 0.71 Å from a 4-fold site of C, with 6 C at 1.75 to 2.06 Å and 1 P at 2.14 Å. One P lies on a 4-fold site of C, with 3 C at 1.72 Å and 1 Al at 2.14 Å. Those two atoms are 2.14 Å apart. Its largest moments, in μB, are 0.29 on P, 0.11 on C and 0.11 on C.", "energy_eV": {"HSE06": -780.879}, "of_which_Kumagai_Oba_correction_eV": 0.426, "nearest_atoms": ["Al 0.62 -0.62 0.62", "P -0.62 0.62 -0.62", "C -1.64 1.64 0.31", "C 0.32 1.64 -1.64", "C -1.64 -0.32 -1.64", "C 1.22 -1.22 -0.91", "C 1.22 0.91 1.22", "C -0.91 -1.22 1.22", "C 2.04 -0.16 2.04", "C 0.16 -2.04 2.04", "C 2.04 -2.04 0.16"]}, {"method": "HSE06, with r²SCAN's change to the finer mesh in its energy", "charge": 0, "stable_for_fermi_levels_eV": [0.64, 5.29], "net_spin_μB": 0, "structure": "One Al lies 0.45 Å from a 4-fold site of C, with 6 C at 1.74 to 2.24 Å and 1 P at 2.03 Å. One P lies on a 4-fold site of C, with 3 C at 1.70 Å and 1 Al at 2.03 Å. Those two atoms are 2.03 Å apart.", "energy_eV": {"HSE06": -780.236}, "of_which_Kumagai_Oba_correction_eV": 0, "nearest_atoms": ["Al 0.59 -0.59 -0.59", "P -0.59 0.59 0.59", "C 0.41 1.56 1.56", "C -1.56 1.56 -0.41", "C -1.56 -0.41 1.56", "C 1.37 -1.37 0.76", "C -0.76 -1.37 -1.37", "C 1.37 0.76 -1.37"]}, {"method": "HSE06, with r²SCAN's change to the finer mesh in its energy", "charge": -1, "stable_for_fermi_levels_eV": null, "net_spin_μB": 1, "structure": "One Al lies 0.67 Å from a 4-fold site of C, with 6 C at 1.71 to 2.19 Å and 1 P at 2.10 Å. One P lies on a 4-fold site of C, with 3 C at 1.73 Å and 1 Al at 2.10 Å. Those two atoms are 2.10 Å apart. Of the host's other atoms, these have drawn apart: C–C from 1.54 to 2.12 Å. Its largest moments, in μB, are 0.42 on C and 0.21 on C.", "energy_eV": {"HSE06": -774.101}, "of_which_Kumagai_Oba_correction_eV": 0.167}, {"method": "HSE06, with r²SCAN's change to the finer mesh in its energy", "charge": -2, "stable_for_fermi_levels_eV": [5.29, 5.3], "net_spin_μB": 0, "structure": "One Al lies between the sites, with 9 C at 1.78 to 2.28 Å and 1 P at 2.30 Å. One P lies 0.35 Å from a 4-fold site of C, with 5 C at 1.76 to 1.84 Å and 1 Al at 2.30 Å. A 4-fold site of C is empty, 1.11 Å from the Al and 1.23 Å from the P. Those two atoms are 2.30 Å apart. Of the host's other atoms, these have drawn apart: C–C from 1.54 to 2.46 Å and C–C from 1.54 to 2.46 Å.", "energy_eV": {"HSE06": -769.659}, "of_which_Kumagai_Oba_correction_eV": 0.95, "nearest_atoms": ["Al 0.59 -0.59 0.76", "P -0.68 0.68 -0.67", "C -1.17 -0.64 0.48", "C 0.64 1.17 0.48", "C 1.03 -1.03 -1.07", "C -1.82 1.82 0.01", "C -1.75 -0.15 -1.93", "C 0.15 1.75 -1.93", "C 2.04 -0.28 1.88", "C 0.28 -2.04 1.88", "C 1.93 -1.93 -0.11", "C 1.10 -1.10 2.72"]}, {"method": "HSE06, with r²SCAN's change to the finer mesh in its energy", "charge": -3, "stable_for_fermi_levels_eV": null, "net_spin_μB": 1, "structure": "One Al lies between the sites, with 9 C at 1.82 to 2.23 Å and 1 P at 2.28 Å. One P lies 0.38 Å from a 4-fold site of C, with 6 C at 1.82 to 1.96 Å and 1 Al at 2.28 Å. A 4-fold site of C is empty, 1.13 Å from the Al and 1.16 Å from the P. Those two atoms are 2.28 Å apart. Of the host's other atoms, these have drawn apart: C–C from 1.54 to 2.23 Å, C–C from 1.54 to 2.44 Å and C–C from 1.54 to 2.44 Å. Its largest moments, in μB, are 0.35 on C and 0.34 on C.", "energy_eV": {"HSE06": -763.557}, "of_which_Kumagai_Oba_correction_eV": 2.322}, {"method": "HSE06, with r²SCAN's change to the finer mesh in its energy", "charge": -4, "stable_for_fermi_levels_eV": null, "net_spin_μB": 0, "structure": "One Al lies between the sites, with 9 C at 1.85 to 2.20 Å and 1 P at 2.28 Å. One P lies 0.39 Å from a 4-fold site of C, with 6 C at 1.83 to 1.85 Å and 1 Al at 2.28 Å. A 4-fold site of C is empty, 1.12 Å from the Al and 1.16 Å from the P. Those two atoms are 2.28 Å apart. Of the host's other atoms, these have drawn apart: C–C from 1.54 to 2.43 Å, C–C from 1.54 to 2.43 Å and C–C from 1.54 to 2.43 Å.", "energy_eV": {"HSE06": -757.478}, "of_which_Kumagai_Oba_correction_eV": 4.281}], "search": {"charges_tried": [-4, -3, -2, -1, 0, 1, 2, 3, 4], "r2SCAN_relaxations_in_the_small_cell": 382, "r2SCAN_relaxations_in_the_main_cell": 35, "HSE06_relaxations": 14}, "host_crystal": {"lattice": "relaxed in r²SCAN", "primitive_cell_Å": ["0.0000 1.7800 -1.7800", "-1.7800 -1.7800 0.0000", "0.0000 1.7800 1.7800"], "atoms_Å": ["C -1.3350 0.4450 -1.3350", "C -0.4450 1.3350 1.3350"], "static_permittivity_in_r2SCAN_xx_yy_zz": [5.8, 5.8, 5.8], "supercells": {"small": {"atoms": 96, "nearest_image_Å": 8.7}, "main": {"atoms": 216, "nearest_image_Å": 10.7, "matrix": [[-3, 0, 3], [-3, 0, -3], [-3, -6, -3]], "k_point": [0.23, -0.23, -0.25]}, "large": {"atoms": 512, "nearest_image_Å": 14.2}}}, "run_times": ["search of many r²SCAN relaxations, four at a time, in the small cell, 13 runs (96 atoms): 216 to 811 s each on 16 vCPUs (AMD EPYC).", "r²SCAN relaxation, in the main cell, 39 runs: 29 to 152 s each on 8 vCPUs (AMD EPYC, Intel Xeon).", "HSE06 band edges, in the primitive cell (2 atoms): 8 s on 32 vCPUs (AMD EPYC).", "r²SCAN band edges, in the primitive cell, 2 runs (2 atoms): 6 to 27 s each on 32 vCPUs (AMD EPYC).", "HSE06 relaxation, in the main cell, 15 runs: 4 to 14 s each on one H100.", "r²SCAN single point, in the main cell on 2×2×2 k-points, 21 runs: 36 to 97 s each on 16 vCPUs (AMD EPYC).", "r²SCAN single point, in the main cell, 8 runs: 23 to 53 s each on 8 vCPUs (AMD EPYC).", "r²SCAN relaxation, in the large cell: 44 s on 32 vCPUs (AMD EPYC).", "r²SCAN relaxation, in the large cell, 4 runs: 6 to 8 s each on one H100."]}